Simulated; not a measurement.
{"material": "CaIrIn4", "space_group": "Pmma (51)", "method": "Plane-wave PAW DFT in our DFT code, on a perfect, fully ordered crystal, which may really be disordered, or stable only at another pressure or temperature. The main method, r²SCAN, relaxed it at 0 K within its space group, and searched its primitive cell for a lower electronic or magnetic state. Its Fermi surface is in r²SCAN, PBEsol, LAK (the meta-GGA of Lebeda, Aschebrock and Kümmel), HSE06 and r²SCAN with spin–orbit coupling, all from that structure and any moments, with no further search. Spin–orbit coupling is left out unless it's named. The interpolated bands were cut into sheets at a row of energies, for a thermal mean at 295 K, and Chambers's formula was summed over the electrons' semiclassical orbits on them, without magnetic breakdown. Except in any section on phonons, the scattering isn't calculated. Every state is assumed to have either the same mean free path λ or the same relaxation time, whose size then cancels from the weak-field Hall coefficient.", "definitions": "The Hall tensor R is that of E = (R B) × J, and is negative for electrons. Its mean is a third of its trace. The Hall density is 1/|eR|, from that mean, and counts the carriers only for a single round pocket. ρλ is the resistivity times an equal path, and its mean is that of the mean conductivity. The Hall mobility is the size of the mean R over the mean resistivity, so in an anisotropic metal it mixes directions. It's left out where the anisotropy is extreme, or puts it above the mobility for every choice of axes. The ballistic conductance is per area of the named plane. x lies along a, y in the plane of a and b, and z at right angles to both.", "tests": "Our tests, as shares of a Hall tensor's largest component (or of 0.5e-10 m³/C, if that is more), for assumed scattering: in the main method, finer meshes and sheets moved about 4,000 metals' tensors at 0 K by a median 0.3%, about one in 100 by over 10%, and the worst by 56%. Our own sum over the triangles stands in for the orbits where the usual sheets failed, where ρλ differs over tenfold between directions, or where the tensors at 0 and 295 K lie very far apart. In PBEsol, VASP with BoltzTraP2 repeated 131 cells of up to 8 atoms within a median 2.5% for equal paths and 5% for equal times, though a tenth were over about 20% off, and the worst 73%. The finer settings moved the mean transverse magnetoresistance at 100 T nm by a median 0.3% of itself and up to 20%, where it's over 0.001%. HSE06's k-mesh is twice as coarse as the others', and neither it nor the phonons' meshes were tested.", "lab_check": "Our Hall coefficients missed their lab check, which was fixed beforehand for equal paths. In 15 nonmagnetic compounds at room temperature, two of them silicides and none an aluminide, the main method's differed from the measured ones by a median 59%, with one sign wrong, and 5 of 14 elements' signs were wrong too. For equal times the compounds' differed by 57%, with no sign wrong. With the phonons' own scattering they differed by 39%, with no sign wrong, in the 14 that gave a value. Most of the measurements are of films or were read off figures, and three doubtful ones were left out. Other studies of three of our worst misses, which we looked for only afterwards, differ from those used by up to tenfold and lie nearer to ours, so these figures may overstate our errors up to twofold.", "series": ["Crystals in Pmma with 2+2+4 In, 2 Ir and 2 X in the primitive cell: Hall coefficients"], "doubts": ["Some of these results are doubtful; see the notes after them."], "with_the_phonons'_scattering": "Its phonons weren't calculated, so its stability is unchecked too.", "Hall_coefficient_at_295_K_for_assumed_scattering_1e-10_m3_C": {"r²SCAN": {"equal_mean_free_paths": {"field along a": 8.01, "field along b": 2.14, "field along c": 9.83, "mean": 6.66}, "equal_relaxation_times": {"field along a": 9.59, "field along b": 10.7, "field along c": 7.78, "mean": 9.37}}, "PBEsol": {"equal_mean_free_paths": {"field along a": 7.99, "field along b": 3.12, "field along c": 9.56, "mean": 6.89}, "equal_relaxation_times": {"field along a": 9.53, "field along b": 10.6, "field along c": 7.35, "mean": 9.15}}, "LAK": {"equal_mean_free_paths": {"field along a": 8.03, "field along b": 1.85, "field along c": 9.89, "mean": 6.59}, "equal_relaxation_times": {"field along a": 9.72, "field along b": 10.5, "field along c": 8.04, "mean": 9.42}}, "HSE06": {"equal_mean_free_paths": {"field along a": 7.73, "field along b": 2.07, "field along c": 10.2, "mean": 6.67}, "equal_relaxation_times": {"field along a": 8.73, "field along b": 9.56, "field along c": 8.25, "mean": 8.85}}, "r²SCAN with spin–orbit coupling": {"equal_mean_free_paths": {"field along a": 8.16, "field along b": -0.854, "field along c": 10.2, "mean": 5.85}, "equal_relaxation_times": {"field along a": 10.2, "field along b": 14.4, "field along c": 8.91, "mean": 11.2}}}, "its_mean_for_equal_paths": {"sign": "All 5 methods with a value have it positive, though they share that assumption.", "range_across_methods_1e-10_m3_C": 1.04, "as_percent_of_their_mean_size": 16.0}, "from_that_mean": {"r²SCAN": {"sign": "as of holes", "Hall_density_1e22_per_cm3": 0.937, "Hall_density_per_atom": 0.217, "Hall_mobility_for_each_nm_of_path_cm2_V_s": 2.22}, "PBEsol": {"sign": "as of holes", "Hall_density_1e22_per_cm3": 0.906, "Hall_density_per_atom": 0.21, "Hall_mobility_for_each_nm_of_path_cm2_V_s": 2.34}, "LAK": {"sign": "as of holes", "Hall_density_1e22_per_cm3": 0.948, "Hall_density_per_atom": 0.22, "Hall_mobility_for_each_nm_of_path_cm2_V_s": 2.2}, "HSE06": {"sign": "as of holes", "Hall_density_1e22_per_cm3": 0.936, "Hall_density_per_atom": 0.217, "Hall_mobility_for_each_nm_of_path_cm2_V_s": 2.23}, "r²SCAN with spin–orbit coupling": {"sign": "as of holes", "Hall_density_1e22_per_cm3": 1.07, "Hall_density_per_atom": 0.247, "Hall_mobility_for_each_nm_of_path_cm2_V_s": 1.85}}, "by_band_in_r²SCAN_for_equal_paths": {"about": "The bands near the Fermi level, upwards in energy, but for those with next to no part. Two that a screw axis sticks together on a face of the zone count as one.", "bands": [{"percent_of_the_conductivity": 26.6, "part_of_the_mean_Hall_coefficient_1e-10_m3_C": 5.32}, {"percent_of_the_conductivity": 73.4, "part_of_the_mean_Hall_coefficient_1e-10_m3_C": 1.34}]}, "magnetoresistance": {"about": "The rise of the resistivity in a field, in % and to no finer than 0.001, for equal paths. It depends only on the field times the path. A mean is over fields and currents along x, y and z. These values have no lab check.", "transverse_mean": {"r²SCAN": {"100 T nm": 1.3, "1000 T nm": 42.0}, "PBEsol": {"100 T nm": 1.3, "1000 T nm": 43.0}, "LAK": {"100 T nm": 1.3, "1000 T nm": 41.0}, "HSE06": {"100 T nm": 1.2, "1000 T nm": 39.0}, "r²SCAN with spin–orbit coupling": {"100 T nm": 1.8, "1000 T nm": 51.0}}, "longitudinal_mean": {"r²SCAN": {"100 T nm": 0.44, "1000 T nm": 8.4}, "PBEsol": {"100 T nm": 0.47, "1000 T nm": 9.0}, "LAK": {"100 T nm": 0.42, "1000 T nm": 8.1}, "HSE06": {"100 T nm": 0.43, "1000 T nm": 8.4}, "r²SCAN with spin–orbit coupling": {"100 T nm": 0.38, "1000 T nm": 8.3}}, "in_r²SCAN_at_100_T_nm": {"field along x": {"current along x": 0.7, "current along y": 0.27, "current along z": 1.0}, "field along y": {"current along x": 2.0, "current along y": 0.14, "current along z": 1.2}, "field along z": {"current along x": 2.8, "current along y": 0.21, "current along z": 0.47}}}, "Fermi_surface": {"r²SCAN": {"rho_lambda_1e-16_ohm_m2": {"along a": 39.0, "along b": 20.9, "along c": 38.1, "mean": 30.0}, "mean_speed_1e5_m_s": 7.63, "ballistic_conductance_1e15_S_m2": {"(001)": 0.205, "(100)": 0.206, "(010)": 0.308, "(110)": 0.294, "(101)": 0.214, "(011)": 0.294, "(111)": 0.283}}, "PBEsol": {"rho_lambda_1e-16_ohm_m2": {"along a": 36.5, "along b": 21.0, "along c": 37.1, "mean": 29.5}, "mean_speed_1e5_m_s": 7.12, "ballistic_conductance_1e15_S_m2": {"(001)": 0.21, "(100)": 0.215, "(010)": 0.309, "(110)": 0.295, "(101)": 0.223, "(011)": 0.296, "(111)": 0.286}}, "LAK": {"rho_lambda_1e-16_ohm_m2": {"along a": 39.2, "along b": 20.9, "along c": 37.4, "mean": 30.0}, "mean_speed_1e5_m_s": 7.77, "ballistic_conductance_1e15_S_m2": {"(001)": 0.206, "(100)": 0.205, "(010)": 0.308, "(110)": 0.294, "(101)": 0.215, "(011)": 0.294, "(111)": 0.284}}, "HSE06": {"rho_lambda_1e-16_ohm_m2": {"along a": 41.3, "along b": 20.4, "along c": 37.0, "mean": 29.9}, "mean_speed_1e5_m_s": 8.71, "ballistic_conductance_1e15_S_m2": {"(001)": 0.207, "(100)": 0.199, "(010)": 0.314, "(110)": 0.297, "(101)": 0.214, "(011)": 0.301, "(111)": 0.287}}, "r²SCAN with spin–orbit coupling": {"rho_lambda_1e-16_ohm_m2": {"along a": 47.5, "along b": 20.8, "along c": 38.9, "mean": 31.7}, "mean_speed_1e5_m_s": 7.16, "ballistic_conductance_1e15_S_m2": {"(001)": 0.201, "(100)": 0.177, "(010)": 0.304, "(110)": 0.286, "(101)": 0.198, "(011)": 0.287, "(111)": 0.275}}}, "at_0_K": {"Hall_coefficient_1e-10_m3_C": {"r²SCAN": {"equal_mean_free_paths": {"field along a": 8.02, "field along b": 2.1, "field along c": 9.82, "mean": 6.65}, "equal_relaxation_times": {"field along a": 9.6, "field along b": 10.7, "field along c": 7.75, "mean": 9.36}}}, "largest_change_of_a_component_with_finer_meshes_and_sheets_in_r²SCAN": {"equal_mean_free_paths": {"1e-10_m3_C": 0.013, "percent_of_the_largest_component": 0.1}, "equal_relaxation_times": {"1e-10_m3_C": 0.019, "percent_of_the_largest_component": 0.2}}}, "copper_calculated_likewise": {"Hall_coefficient_at_295_K_1e-10_m3_C": {"with_the_phonons'_scattering": {"r²SCAN": -0.399, "PBEsol": -0.389, "RPBE": -0.477}, "equal_mean_free_paths": {"r²SCAN": -0.357, "PBEsol": -0.358, "LAK": -0.35, "HSE06": -0.375}, "equal_relaxation_times": {"r²SCAN": -0.452, "PBEsol": -0.453, "LAK": -0.444, "HSE06": -0.472}}, "transverse_magnetoresistance_at_100_T_nm_percent": {"r²SCAN": 0.027, "PBEsol": 0.027, "LAK": 0.027, "HSE06": 0.028}}, "structure_in_r²SCAN": {"conventional_cell": {"lengths_A": [8.7046, 4.2695, 7.4883], "angles_deg": [90.0, 90.0, 90.0]}, "primitive_vectors_A": [[8.7046, 0.0, 0.0], [0.0, 4.2695, 0.0], [0.0, 0.0, 7.4883]], "fractional_sites": [["Ca", 0.25, 0.0, 0.4018], ["Ca", 0.75, 0.0, 0.5982], ["Ir", 0.25, 0.0, 0.8058], ["Ir", 0.75, 0.0, 0.1942], ["In", 0.0, 0.0, 0.0], ["In", 0.5, 0.0, 0.0], ["In", 0.25, 0.5, 0.0672], ["In", 0.75, 0.5, 0.9328], ["In", 0.0652, 0.5, 0.6857], ["In", 0.4348, 0.5, 0.6857], ["In", 0.9348, 0.5, 0.3143], ["In", 0.5652, 0.5, 0.3143]]}, "notes_on_the_results": {"doubts": ["In HSE06 the program warned of a possible lower state, with a gap or unpaired spins, though true metals can get that warning too. None was searched for."]}, "run_times": ["r²SCAN relaxation of the crystal, with a search for lower electronic states, in our DFT code (12 atoms): 250 s on 32 vCPUs (AMD EPYC).", "r²SCAN Fermi sheets at 295 K, with their orbits in a magnetic field, in our DFT code (12 atoms): 92 s on 16 vCPUs (AMD EPYC).", "r²SCAN Fermi sheets at 0 K, with their orbits in a magnetic field, in our DFT code, 2 runs (12 atoms): 32 to 74 s each on 16 vCPUs (AMD EPYC).", "PBEsol Fermi sheets at 295 K, with their orbits in a magnetic field, in our DFT code (12 atoms): 71 s on 16 vCPUs (AMD EPYC).", "LAK Fermi sheets at 295 K, with their orbits in a magnetic field, in our DFT code (12 atoms): 128 s on 16 vCPUs (AMD EPYC).", "HSE06 Fermi sheets at 295 K, with their orbits in a magnetic field, in our DFT code (12 atoms): 114 s on 16 vCPUs (Intel Xeon).", "r²SCAN with spin–orbit coupling Fermi sheets at 295 K, with their orbits in a magnetic field, in our DFT code (12 atoms): 257 s on 16 vCPUs (Intel Xeon)."]}